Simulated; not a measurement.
{"formula": "La3Ir3Si2", "space_group": "Pnma", "property": "orbital make-up of the electronic states", "method": {"name": "r²SCAN, with Löwdin's projections of the states", "program": "our DFT code", "known_error": "In our tests on 61 crystals, our DFT code and VASP agreed within 0.05 eV on a centre and 1 point on a share nine times in ten, but another choice of orbitals often changes a share by 10 to 60% of itself, and typically moves a centre by 0.1 eV, or by 0.3 for an early metal's d and 0.7 for a metal's p."}, "notes": ["Our DFT code projects the states on free atoms' orbitals, made orthogonal by Löwdin's method, and our own script averages over energy, so counts and shares are approximate.", "A shell's centre is the mean energy of the middle 80% of its filled states, over all its element's atoms, and its marks are the means around their 10% and 90% points. Its count includes its share of the bonds, so a formally empty shell has one too.", "Energies are from the Fermi level, and states are counted down to −12 eV, or −17 for La 5d and Si 3p. A shell may have gaps between its marks, so its centre is a mean and needn't be a level. Weight in a distant band can pull a mark far out, and the centre too.", "Densities of states are of both spins, and are converged to about 5%, except beside narrow peaks and in dips. Those at the Fermi level are averaged over about 0.1 eV, so beside a steep edge they take in its tail.", "The rest of the states lies in shells that aren't named, such as most elements' outer s, or in no orbital, as between the atoms. Most metals' empty p shells aren't projected on, so their neighbours' counts and shares take in part of that weight.", "The d shell of La is wide enough to take in part of the neighbours' states, so its weight in the filled states and at the Fermi level can be too high.", "The f shell of La is empty in the free atom, so its count is mixed in from other states, and its weight in the filled states and at the Fermi level depends much on the projection.", "These states are calculated without spin–orbit coupling, which would split Ir 5d."], "structure": {"cell": {"a": 7.821, "b": 14.907, "c": 5.95}, "sites": [["La", "4c", 0.1605, 0.25, 0.1052], ["La", "8d", 0.0225, 0.1085, 0.645], ["Ir", "4c", 0.3181, 0.25, 0.5433], ["Ir", "8d", 0.1561, 0.0405, 0.1043], ["Si", "8d", 0.1352, 0.5938, 0.8673]], "relaxed_in": "r²SCAN", "starting_structure": "a calculated one from the Alexandria database"}, "values": {"filled_shells": {"La 5d": {"electrons_per_atom": 2.1, "centre_eV": -2.62, "lower_mark_eV": -6.3, "upper_mark_eV": -0.3}, "La 4f": {"electrons_per_atom": 0.2, "centre_eV": -2.02, "lower_mark_eV": -4.1, "upper_mark_eV": -0.3}, "Ir 5d": {"electrons_per_atom": 8.0, "centre_eV": -2.76, "lower_mark_eV": -4.6, "upper_mark_eV": -1.4}, "Si 3p": {"electrons_per_atom": 2.8, "centre_eV": -3.52, "lower_mark_eV": -5.5, "upper_mark_eV": -0.7}}, "states_at_the_fermi_level_per_eV_per_atom": 0.64, "mean_states_per_eV_per_atom_in_ranges_from_the_fermi_level": {"−1.5 to 0 eV": 0.54, "−0.3 to 0 eV": 0.62, "0 to 0.3 eV": 0.49, "0 to 1.5 eV": 0.67}, "shares_at_the_fermi_level_percent": {"La 5d": 46, "Ir 5d": 21, "Si 3p": 14, "La 4f": 5, "the rest": 15}, "states_at_the_fermi_level_per_eV_per_atom_of_its_element": {"La 5d": 0.77, "La 4f": 0.08, "Ir 5d": 0.36, "Si 3p": 0.35}}, "ground_state": {"method": "r²SCAN", "program": "our DFT code", "energy_above_hull_meV_per_atom": 16, "magnetic_order": "none"}, "notes_on_the_results": {"notes": ["Within 1.5 eV of the Fermi level the density of states, per eV and atom and averaged over about 0.1 eV, is highest (0.96) at +1.05 eV. Within 1.5 eV of the Fermi level it is lowest (0.43) at +0.50 eV."]}, "run_times": {"this_property": ["Our DFT code, r²SCAN single point with density of states (32 atoms, 90 k-points, 495-point k-mesh for the density of states): 4.4 min on 16 vCPUs (Intel Xeon)."]}}